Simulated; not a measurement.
{"formula": "WMnB", "space_group": "Pnma", "property": "Bader charges", "method": {"name": "r²SCAN, with Bader's analysis of the density", "program": "our DFT code", "known_error": "In our tests on over 100 crystals, our DFT code's and VASP's mean charges of an element differed by 0.01 e in the median, and by about 0.3 e at most, in perchlorates, where our DFT code's match a calculation with all the electrons."}, "notes": ["A Bader charge is not an oxidation state: in a salt it's usually smaller, and in an alloy it also counts how the atoms share the space.", "Our own script averages the atoms' charges, and gives any maximum of the density on a bond between two like atoms of a non-metal or metalloid to those atoms.", "Electrons between the atoms, as in an electride, count as an atom's unless the density has a maximum there.", "The values leave out spin–orbit coupling.", "The remaining notes are on the crystal's structure and ground state.", "r²SCAN can give a metal moments that are too large, or that the real one lacks, and can choose the wrong order."], "caution": "The crystal's structure or ground state is in some doubt; see the notes after the results.", "values": {"mean_charges_e": {"W": 0.76, "Mn": 0.35, "B": -1.11}, "mean_basin_volumes_Å3": {"W": 13.4, "Mn": 9.3, "B": 9.2}}, "structure": {"cell": {"a": 5.826, "b": 3.157, "c": 6.937}, "sites": [["W", "4c", 0.0313, 0.25, 0.1727], ["Mn", "4c", 0.1418, 0.25, 0.5582], ["B", "4c", 0.2646, 0.25, 0.8648]], "relaxed_in": "r²SCAN", "starting_structure": "a calculated one from the Alexandria database"}, "ground_state": {"method": "r²SCAN", "program": "our DFT code", "energy_above_hull_meV_per_atom": 4, "magnetic_order": "ferromagnetic"}, "notes_on_the_results": {"notes": ["The remaining notes are on the crystal's structure and ground state.", "Learned potentials relaxed some other structures of this formula and put them higher, and DFT didn't calculate them, so one may still be lower."]}, "run_times": {"this_property": ["Our DFT code, r²SCAN single point with Bader charges (12 atoms, 660 k-points, spin-polarised): 41 s on 16 vCPUs (AMD EPYC)."]}}